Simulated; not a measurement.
{"formula": "Sr2NiIr3Si4", "space_group": "P-4m2", "property": "orbital make-up of the electronic states", "method": {"name": "r²SCAN, with Löwdin's projections of the states", "program": "our DFT code", "known_error": "In our tests on 61 crystals, our DFT code and VASP agreed within 0.05 eV on a centre and 1 point on a share nine times in ten, but another choice of orbitals often changes a share by 10 to 60% of itself, and typically moves a centre by 0.1 eV, or by 0.3 for an early metal's d and 0.7 for a metal's p."}, "notes": ["Our DFT code projects the states on free atoms' orbitals, made orthogonal by Löwdin's method, and our own script averages over energy, so counts and shares are approximate.", "A shell's centre is the mean energy of the middle 80% of its filled states, over all its element's atoms, and its marks are the means around their 10% and 90% points. Its count includes its share of the bonds, so a formally empty shell has one too.", "Energies are from the Fermi level, and states are counted down to −12 eV, or −17 for Si 3p. A shell may have gaps between its marks, so its centre is a mean and needn't be a level. Weight in a distant band can pull a mark far out, and the centre too.", "Densities of states are of both spins, and are converged to about 5%, except beside narrow peaks and in dips. Those at the Fermi level are averaged over about 0.1 eV, so beside a steep edge they take in its tail.", "The rest of the states lies in shells that aren't named, such as most elements' outer s, or in no orbital, as between the atoms. Most metals' empty p shells aren't projected on, so their neighbours' counts and shares take in part of that weight.", "The empty d shell of Sr is projected on for the shares, and not for the counts.", "The d shell of Sr is wide enough to take in part of the neighbours' states, so its weight at the Fermi level can be too high.", "These states are calculated without spin–orbit coupling, which would split Ir 5d."], "caution": "The crystal's structure or ground state is in some doubt; see the notes after the results.", "structure": {"cell": {"a": 4.163, "c": 10.031}, "sites": [["Sr", "2g", 0, 0.5, 0.2494], ["Ni", "1a", 0, 0, 0], ["Ir", "1b", 0.5, 0.5, 0], ["Ir", "2g", 0, 0.5, 0.6255], ["Si", "1c", 0.5, 0.5, 0.5], ["Si", "1d", 0, 0, 0.5], ["Si", "2g", 0, 0.5, 0.8801]], "relaxed_in": "r²SCAN", "starting_structure": "a calculated one from the Alexandria database"}, "values": {"filled_shells": {"Ni 3d": {"electrons_per_atom": 8.9, "centre_eV": -2.3, "lower_mark_eV": -3.7, "upper_mark_eV": -1.3}, "Ir 5d": {"electrons_per_atom": 8.2, "centre_eV": -3.33, "lower_mark_eV": -5.6, "upper_mark_eV": -1.5}, "Si 3p": {"electrons_per_atom": 2.9, "centre_eV": -3.93, "lower_mark_eV": -6.6, "upper_mark_eV": -0.7}}, "states_at_the_fermi_level_per_eV_per_atom": 0.56, "mean_states_per_eV_per_atom_in_ranges_from_the_fermi_level": {"−1.5 to 0 eV": 0.44, "−0.3 to 0 eV": 0.51, "0 to 0.3 eV": 0.63, "0 to 1.5 eV": 0.47}, "shares_at_the_fermi_level_percent": {"Si 3p": 30, "Ir 5d": 29, "Sr 4d": 16, "Ni 3d": 13, "the rest": 12}, "states_at_the_fermi_level_per_eV_per_atom_of_its_element": {"Sr 4d": 0.44, "Ni 3d": 0.73, "Ir 5d": 0.55, "Si 3p": 0.42}}, "ground_state": {"method": "r²SCAN", "program": "our DFT code", "energy_above_hull_meV_per_atom": 99, "magnetic_order": "ferromagnetic", "kind_of_order_is_decided_in_this_method": false}, "notes_on_the_results": {"notes": ["Within 1.5 eV of the Fermi level the density of states, per eV and atom and averaged over about 0.1 eV, is highest (0.67) at +0.25 eV. Within 1.5 eV of the Fermi level it is lowest (0.29) at the upper end of that range.", "The remaining notes are on the crystal's structure and ground state.", "The magnetic order is undecided, since the lowest states are too close to rank with confidence. DFT often gives a metal weak moments that the real one lacks, so this one's may not be real."]}, "run_times": {"this_property": ["Our DFT code, r²SCAN single point with density of states, 4 runs (10 atoms, 1,792-point k-mesh for the density of states, spin-polarised): from 68 s (324 k-points) to 2.1 min (1,014 k-points) on 16 vCPUs (AMD EPYC), summing to 6.6 min.", "Of these, the runs added for the analysis of the shells (methods run: r²SCAN) used 54 vCPU-minutes.", "Of these, the runs added for the analysis of the Fermi level (methods run: r²SCAN) used 51 vCPU-minutes.", "A calculation may also rest on runs that weren't added for it."]}}